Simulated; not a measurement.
{"formula": "DyIr2B2", "space_group": "Fddd", "property": "surface energy and work function", "of": {"face": "(0 1 0)", "termination": "B, with DyIr2 at 0.64 Å beneath it as cut"}, "method": {"name": "r²SCAN on a slab", "program": "our DFT code", "known_error": "In our r²SCAN tests, work functions were 0.2 eV too low on average and up to 0.7 (37 faces of 16 crystals), and five elements' mean surface energies within 21% of measurement; compounds' are untested."}, "notes": ["The surface stress is rough: in our test on one face of a metal, it went from 0.8 to 1.9 N/m with the mesh and the thickness.", "The cut breaks 19.2 Dy–B (2.96 to 3.33 Å), 12.8 Dy–Ir (3.04 Å), 12.8 Ir–B (2.17 Å) and 6.4 Ir–Ir (2.73 Å) bonds per nm², for the two new faces together.", "The slab is bare and stoichiometric. A learned potential (PET-OMat) chose its cut and starting positions, from which r²SCAN relaxed it. A reconstruction may have been missed, and no other thickness was tried.", "The values leave out spin–orbit coupling.", "The remaining notes are on the crystal's structure and ground state.", "Dy is calculated as trivalent, with its 4f electrons held in the core, so their moment and levels are left out. Its PAW file is pslibrary's, regenerated with an added f projector that was set by agreement with VASP.", "The ground state's values with spin–orbit coupling are our DFT code's without it, plus the changes that VASP finds in r²SCAN, since our DFT code can't add it with our PAW files that hold 4f electrons in the core."], "values": {"surface_energy_J_per_m2": 1.99, "work_function_eV": 4.61, "tensile_surface_stress_averaged_over_directions_N_per_m": 2.6, "outer_atoms_move_out_from_slab_middle_A": {"B": -0.12}}, "structure": {"origin_choice": 2, "cell": {"a": 5.759, "b": 9.271, "c": 10.866}, "sites": [["Dy", "8a", 0.125, 0.125, 0.125], ["Ir", "16g", 0.125, 0.125, 0.4978], ["B", "16f", 0.125, 0.4445, 0.125]], "relaxed_in": "r²SCAN", "starting_structure": "a calculated one from the Materials Project", "slab": {"atoms": 30, "thickness_A": 13.9, "surface_cell": {"a": 5.76, "b": 6.15, "gamma": 117.9}}}, "ground_state": {"method": "r²SCAN", "program": "our DFT code", "energy_above_hull_meV_per_atom": 0, "magnetic_order_without_4f_moments": "none"}, "run_times": {"this_property": ["The learned potential PET-OMat, first guess at the structure, which DFT may not use (10 atoms): 9 s on 4 vCPUs (AMD EPYC).", "The learned potential PET-OMat, screening and relaxations of candidate slabs, 3 runs (at most 112 atoms): from 57 s (1 face) to 4.9 min (13 faces) on 16 vCPUs (AMD EPYC), summing to 6.9 min.", "Our DFT code, r²SCAN relaxation in a fixed cell, 4 runs (cell with vacuum): from 32 s (30 atoms, 42 k-points, 5 steps) to 2.4 min (60 atoms, 28 k-points, 9 steps) on 16 vCPUs (AMD EPYC), summing to 4.8 min.", "Our DFT code, r²SCAN single point, 8 runs: from 16 s (10 atoms, 1,200 k-points) to 1.8 min (60 atoms, 60 k-points, cell with vacuum) on 16 vCPUs (AMD EPYC), summing to 6.5 min.", "Together these used 4.8 vCPU-hours.", "These runs were for 4 cuts of its faces together."]}}